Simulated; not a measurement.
{"film": "amorphous In–Ga–Zn oxide (In:Ga:Zn = 5:1:6)", "defect": "an oxygen vacancy", "method": "Plane-wave PAW DFT in VASP 6.6.1, with the potentials In_d, Ga_d_GW, Zn, O and H, at 450 eV, in a periodic amorphous cell of about 72 metal atoms, made self-consistent at the one k-point (¼, ¼, ¼). Each run begins with a rough one in PBEsol, which in a charged cell gives a BRMIX warning, as it starts from neutral atoms. Every run is a single point at a structure that r²SCAN relaxed in our DFT code, in a cell that a learned potential had quenched. A defect's structure is a minimum from a search about one site. It needn't be the lowest there, nor its charge the stable one. The cell has one defect for about 100 O, and a uniform background cancels any charge. Its O are matched to the perfect film's by the least movement, which also names any vacant site, and a distance from the defect is from the nearest of that site and its H. The O K edge is the absorption of X-rays by one O's 1s electron, in the dipole approximation, as the mean of three polarisations. The cell is made self-consistent, without spin, with a whole 1s electron or half of one taken from that O and from the cell, in the meta-GGA r²SCAN or LAK. With that density held, the empty levels are found at four special k-points. A line's energy is its level, plus the cost in total energy of the whole hole in the same functional, plus one constant for each method, which puts crystalline ZnO's highest peak at 537.6 eV, the median of seven published spectra, which span 1.1 eV. Lines are Gaussians, 1 eV wide at half height, and there are no vibrations or excitations of a second electron. Everything is for 528 to 548 eV. The edge is where the cross-section first reaches 0.25 Mb, the mean energy is weighted by it, and a peak is a maximum that stands out by 3% of the highest. An initial-state shift is the depth of r²SCAN's 1s level with no hole, less the mean in the perfect cell. For that, the levels of the half of the atoms that lie furthest from the defect are aligned with the perfect cell's. The O is the hydroxyl's, or at a vacancy the one within 4 Å whose level the vacancy changes most, up or down. It's compared with the O at the same site of the perfect film. A film's spectrum would be the mean over all its O. The initial-state shifts aren't corrected for the charged defect's periodic images or background. In, Ga and Zn count as bonded to O within 2.65, 2.35 and 2.5 Å, and to H within 2.45, 2.2 and 2.25, and H to O within 1.3.", "film's_making": "The film is modelled by 7 cubic, periodic and stoichiometric cells of 162 atoms, with no surface and no hydrogen of their own. A learned potential cooled each from a melt, at 10 K/ps from 1,900 to 700 K, at no pressure. 1 more of this film's cells was dropped for beginning to crystallise. r²SCAN relaxed the cells to zero pressure, though a cube keeps a shear stress of about 1 GPa, and aged them: it put a vacancy (neutral, and +2) or a proton at each O, or a hydride beside each metal atom, relaxed, undid that and relaxed again, and kept any form that was over 0.04 eV lower with no O–O or metal–metal bond. A wider search can still find lower ones. A sputtered or ALD film isn't made so, and its structure may differ.", "known_errors": "At three sites in r²SCAN with a whole hole, a 3×3×3 mesh in place of the four k-points changed the cross-section by 1% on average, and moved the edge and peaks by at most 0.1 eV, though a faint peak can come or go. No larger cell was tried, and no second code has repeated a spectrum.", "lab_check": "Six measured peaks of crystalline β-Ga₂O₃, In₂O₃ and Mg(OH)₂ were compared with our nearest ones. On the scale that we had fixed beforehand, from the highest peaks of ZnO and MgO, r²SCAN's with a whole hole were 1.0 eV off on average, or 30% of the peaks' spacing, which misses our bar of 15%. That matched different peaks of MgO, so after seeing the spectra we set the scale here on ZnO alone. On it the miss is 0.5 eV (15%) with a whole hole in either functional, which is no fresh test. Half a hole does as well on the oxides, but gives no separate first peak in the hydroxide. The heights weren't checked, and we found no measured spectrum of a film like these or of a defect.", "series": "O K edges: oxygen vacancies in amorphous In–Ga–Zn oxide (In:Ga:Zn = 5:1:6)", "cell": {"name": "cell 4, site 115", "atoms_with_no_defect": "In30 Ga6 Zn36 O90", "side_Å": 12.75, "film's_density_g/cm³": 6.14}, "charge": "+2", "metals_about_the_vacant_site_in_the_perfect_film": "InGaZn2", "atoms_within_4_Å_of_the_defect_or_described_below,_by_their_numbers_in_this_cell,_xyz_in_Å": "the vacant site: 0.00 0.00 0.00; Zn 65: -1.36 1.44 0.45; Ga 32: 1.92 0.63 0.37; O 79: 0.57 1.92 0.77; In 0: -0.60 -0.49 -2.15; O 123: 2.13 -1.17 0.50; O 141: -2.23 -0.07 1.35; O 72: -0.59 -2.40 -1.19; Zn 55: 0.90 -2.63 0.04; Zn 67: -1.01 -1.06 2.58; O 91: -0.51 -2.59 1.54; O 98: 2.57 1.33 -1.15; O 151: -2.58 -0.38 -1.79; O 157: 0.51 -0.05 3.24; O 111: -0.27 1.45 -2.96; O 148: -2.04 2.47 -1.09; Zn 66: -3.47 -0.86 -0.11; O 101: 2.85 1.00 1.94; O 135: 0.91 -1.25 -3.32; In 12: 1.12 1.88 2.98; Zn 53: 1.70 1.80 -2.89; O 84: -2.01 2.70 1.90", "O": "atom 79", "is": "the most changed O within 4 Å", "neighbours_(and_how_many_O_each_metal_has)": "Ga at 1.91 Å (4 O), Zn at 2.01 Å (4 O), In at 2.26 Å (5 O), In at 2.28 Å (5 O)", "from_the_defect_Å": 2.14, "in_the_perfect_film": "In at 2.08 Å (5 O), Ga at 2.09 Å (5 O), In at 2.12 Å (5 O), Zn at 2.14 Å (5 O)", "moved_from_there_Å": 0.44, "initial-state_shift_in_r²SCAN_eV": 1.33, "of_which_the_change_from_the_perfect_film_eV": 1.24, "absorption_in_the_perfect_film": {"cross-section_in_Mb_at_every_0.5_eV_from_528_eV": {"r²SCAN, whole hole": "0.00 0.00 0.00 0.00 0.00 0.01 0.04 0.12 0.24 0.44 0.70 0.89 1.01 1.06 1.02 0.96 0.87 0.75 0.64 0.62 0.67 0.66 0.60 0.64 0.67 0.54 0.43 0.40 0.36 0.34 0.33 0.33 0.37 0.39 0.37 0.33 0.34 0.36 0.34 0.32 0.32", "r²SCAN, half a hole": "0.00 0.00 0.00 0.00 0.01 0.04 0.08 0.15 0.26 0.43 0.63 0.82 0.97 1.05 1.09 1.12 1.07 0.95 0.83 0.84 0.83 0.72 0.74 0.88 0.88 0.71 0.60 0.50 0.44 0.42 0.41 0.43 0.45 0.44 0.40 0.40 0.42 0.40 0.37 0.36 0.35", "LAK, whole hole": "0.00 0.00 0.00 0.00 0.00 0.01 0.05 0.12 0.24 0.45 0.68 0.87 1.00 1.06 1.00 0.92 0.84 0.72 0.62 0.60 0.65 0.63 0.57 0.60 0.64 0.54 0.42 0.39 0.35 0.33 0.33 0.32 0.35 0.38 0.36 0.33 0.33 0.35 0.33 0.31 0.32"}, "peaks_in_eV_(and_Mb)": {"r²SCAN, whole hole": "534.5 (1.06), 538.2 (0.68), 539.8 (0.67), 544.5 (0.39)", "r²SCAN, half a hole": "535.4 (1.12), 539.7 (0.91), 544.1 (0.45)", "LAK, whole hole": "534.5 (1.06), 538.1 (0.66), 539.9 (0.64), 544.6 (0.38)"}, "edge_eV": {"r²SCAN, whole hole": 532.04, "r²SCAN, half a hole": 531.97, "LAK, whole hole": 532.02}, "mean_energy_eV": {"r²SCAN, whole hole": 538.41, "r²SCAN, half a hole": 538.63, "LAK, whole hole": 538.39}}, "absorption_with_the_defect": {"cross-section_in_Mb_at_every_0.5_eV_from_528_eV": {"r²SCAN, whole hole": "0.00 0.00 0.00 0.00 0.00 0.00 0.03 0.11 0.32 0.65 0.81 0.98 1.12 1.07 0.91 0.79 0.72 0.65 0.65 0.64 0.63 0.69 0.72 0.62 0.54 0.48 0.40 0.34 0.33 0.35 0.35 0.34 0.31 0.32 0.34 0.38 0.39 0.38 0.41 0.41 0.40", "r²SCAN, half a hole": "0.00 0.00 0.00 0.00 0.00 0.01 0.07 0.19 0.40 0.58 0.78 0.98 1.12 1.15 1.11 1.03 0.89 0.82 0.78 0.74 0.77 0.86 0.86 0.79 0.73 0.62 0.48 0.43 0.44 0.45 0.43 0.40 0.38 0.39 0.40 0.42 0.42 0.45 0.46 0.44 0.43", "LAK, whole hole": "0.00 0.00 0.00 0.00 0.00 0.01 0.05 0.13 0.37 0.68 0.78 0.95 1.10 1.06 0.89 0.76 0.68 0.61 0.61 0.61 0.61 0.68 0.71 0.61 0.52 0.47 0.39 0.33 0.32 0.33 0.35 0.34 0.31 0.30 0.33 0.37 0.39 0.38 0.40 0.41 0.39"}, "peaks_in_eV_(and_Mb)": {"r²SCAN, whole hole": "534.1 (1.12), 538.8 (0.72)", "r²SCAN, half a hole": "534.4 (1.16), 538.7 (0.88)", "LAK, whole hole": "534.1 (1.11), 538.8 (0.71)"}, "edge_eV": {"r²SCAN, whole hole": 531.87, "r²SCAN, half a hole": 531.64, "LAK, whole hole": 531.8}, "mean_energy_eV": {"r²SCAN, whole hole": 538.39, "r²SCAN, half a hole": 538.51, "LAK, whole hole": 538.36}}, "change_from_the_perfect_film_eV": {"edge": {"r²SCAN, whole hole": -0.17, "r²SCAN, half a hole": -0.33, "LAK, whole hole": -0.22}, "mean energy": {"r²SCAN, whole hole": -0.02, "r²SCAN, half a hole": -0.12, "LAK, whole hole": -0.03}}, "run_times": ["r²SCAN ground state, with core levels and field gradients, in VASP, 2 runs (161 to 162 atoms): 537 to 558 s each on 16 vCPUs (AMD EPYC, Intel Xeon).", "r²SCAN single point with a core hole, and its absorption at that density, in VASP, 2 runs (161 to 162 atoms): 1,892 to 2,354 s each on 16 vCPUs (AMD EPYC, Intel Xeon).", "r²SCAN single point with half a core hole, and its absorption at that density, in VASP, 2 runs (161 to 162 atoms): 1,189 to 1,981 s each on 16 vCPUs (Intel Xeon).", "LAK single point with a core hole, and its absorption at that density, in VASP, 2 runs (161 to 162 atoms): 2,560 to 2,751 s each on 16 vCPUs (AMD EPYC).", "LAK ground state, with core levels and field gradients, in VASP, 2 runs (161 to 162 atoms): 572 to 675 s each on 16 vCPUs (AMD EPYC, Intel Xeon)."]}